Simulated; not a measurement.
{"film": "amorphous InGaZnO₄ (cooled at 3 K/ps)", "defect": "an oxygen vacancy", "method": "Plane-wave PAW DFT in VASP 6.6.1, with the potentials In_d, Ga_d_GW, Zn, O and H, at 450 eV, in a periodic amorphous cell of about 72 metal atoms, made self-consistent at the one k-point (¼, ¼, ¼). Each run begins with a rough one in PBEsol, which in a charged cell gives a BRMIX warning, as it starts from neutral atoms. Every run is a single point at a structure that r²SCAN relaxed in our DFT code, in a cell that a learned potential had quenched. A defect's structure is a minimum from a search about one site. It needn't be the lowest there, nor its charge the stable one. The cell has one defect for about 100 O, and a uniform background cancels any charge. Its O are matched to the perfect film's by the least movement, which also names any vacant site, and a distance from the defect is from the nearest of that site and its H. r²SCAN and LAK are meta-GGAs, and HSE06 is a screened hybrid. A quadrupole coupling, as NMR sees it, is C_Q = eQV_zz/h, where V_zz is the largest principal value in size of the electric field gradient at the nucleus, with the atoms at rest and no spin. η is that tensor's asymmetry, from 0 to 1, and near 1 the sign of C_Q means little. Q is 2.85783 for ²H, −25.58 for ¹⁷O, 772 for ¹¹⁵In, 107 for ⁷¹Ga and 122 for ⁶⁷Zn, in mb (Pyykkö, Mol. Phys. 116, 1328, 2018), the last good to 8%. The cores are frozen, so their polarisation is left out. The atoms described are any H, any hydroxyl's O, the nearest metal to any H on metal and, where electrons are trapped, the nearby metal or pair of metals whose spheres gain most s electrons in r²SCAN. Beside an H, those must also match the metals that hold the electrons in our DFT code. If that leaves no O or no metal, the most changed one is added, which is that within 4 Å whose 1s level the defect moves most, up or down. In, Ga and Zn count as bonded to O within 2.65, 2.35 and 2.5 Å, and to H within 2.45, 2.2 and 2.25, and H to O within 1.3.", "film's_making": "The film is modelled by 8 cubic, periodic and stoichiometric cells of 168 atoms, with no surface and no hydrogen of their own. A learned potential cooled each from a melt, at 3 K/ps from 1,900 to 700 K, at no pressure. r²SCAN relaxed the cells to zero pressure, though a cube keeps a shear stress of about 1 GPa, and aged them: it put a vacancy (neutral, and +2) or a proton at each O, or a hydride beside each metal atom, relaxed, undid that and relaxed again, and kept any form that was over 0.04 eV lower with no O–O or metal–metal bond. A wider search can still find lower ones. A sputtered or ALD film isn't made so, and its structure may differ.", "known_errors": "Against PySCF's r²SCAN with all electrons in 11 small molecules, the gradients at In, Ga and Zn were on average 10 to 12% too small with the usual potentials, and 2 to 4% with semicore ones, which free the next s and p shells. With either they were about 4% too small at O, and 3% too large at H. In four cells of amorphous InGaZnO₄, semicore potentials raised In's by 10%, Ga's by 9% and Zn's by 4%. No value here is corrected for that. In five defects' cells with the usual potentials, a cutoff of 600 eV or four k-points moved an element's in r²SCAN by under 1% on average. No larger cell was tried, and no second code has repeated a film.", "lab_check": "Against seven measured couplings of Zn, Ga and O in crystalline oxides and hydroxides, r²SCAN's median miss was 20%, which misses our bar of 15%, LAK's 20% and HSE06's 18%. r²SCAN's were 20 to 26% too small at three Ga, 43% at the one Zn, and up to 17% too large at three O. With semicore potentials, which we tried afterwards, its median miss was 18%. We found none at In or H, or in a film.", "series": "Quadrupole couplings: oxygen vacancies in amorphous InGaZnO₄ (cooled at 3 K/ps)", "cell": {"name": "cell 3, site 72", "atoms_with_no_defect": "In24 Ga24 Zn24 O96", "side_Å": 12.85, "film's_density_g/cm³": 5.88}, "charge": "+2", "metals_about_the_vacant_site_in_the_perfect_film": "InGaZn2", "atoms_within_4_Å_of_the_defect_or_described_below,_by_their_numbers_in_this_cell,_xyz_in_Å": "the vacant site: 0.00 0.00 0.00; Zn 51: 0.59 -0.95 -1.92; O 118: -1.99 -0.48 0.93; O 99: 2.12 -0.29 1.27; In 15: 0.47 -1.13 2.19; Ga 43: -0.17 2.41 1.15; O 107: 0.37 1.19 2.54; O 97: -1.55 2.44 0.02; Zn 69: -1.96 -2.21 0.12; O 149: -0.72 -2.42 -1.56; O 142: 2.27 -1.46 -1.29; O 125: -0.25 -2.97 1.16; O 136: 1.47 2.84 0.37; O 143: -0.16 -0.04 -3.35; In 3: -3.30 1.16 0.27; Ga 31: 3.32 -1.15 0.23; Zn 71: 2.54 1.33 2.34; O 77: -3.31 0.54 -1.74; In 17: -1.94 1.10 -3.14; O 88: -1.23 -1.54 3.33; Ga 46: -2.79 -0.52 2.65", "about_this_form": ["The film doesn't go back once this defect is undone, so its changes include a lasting rearrangement."], "nuclei": [{"nucleus": "¹⁷O of atom 149", "is": "the most changed O within 4 Å", "neighbours_(and_how_many_O_each_metal_has)": "Ga at 1.88 Å (4 O), Zn at 2.00 Å (3 O), Zn at 2.10 Å (4 O), In at 2.18 Å (5 O)", "from_the_defect_Å": 2.97, "in_the_perfect_film": "Ga at 1.83 Å (4 O), Zn at 1.93 Å (5 O), In at 2.05 Å (5 O)", "moved_from_there_Å": 0.09, "in_the_perfect_film_in_r²SCAN": {"C_Q_MHz": 5.91, "η": 0.34}, "C_Q_MHz": {"r²SCAN": -2.29, "LAK": -2.19, "HSE06": -2.41}, "η": {"r²SCAN": 0.59, "LAK": 0.54, "HSE06": 0.57}}, {"nucleus": "⁶⁷Zn of atom 51", "is": "the most changed metal within 4 Å", "neighbours": "O at 1.85, 1.87 and 2.00 Å; nearest metal Ga at 3.04 Å", "from_the_defect_Å": 2.22, "in_the_perfect_film": "O at 1.94, 1.99, 2.02 and 2.06 Å; nearest metal Zn at 3.07 Å", "moved_from_there_Å": 1.27, "in_the_perfect_film_in_r²SCAN": {"C_Q_MHz": -15.0, "η": 0.46}, "C_Q_MHz": {"r²SCAN": 50.8, "LAK": 51.5, "HSE06": 51.3}, "η": {"r²SCAN": 0.58, "LAK": 0.56, "HSE06": 0.64}}], "other_atoms_within_4_Å": {"columns": "the atom (and its neighbours), its distance from the defect in Å, C_Q in MHz in the perfect film in r²SCAN, the same here in r²SCAN, LAK and HSE06, and η here in r²SCAN", "rows": ["O 118 (InGaZn, was InGaZn2) 2.25 2.83 -1.99 -1.90 -2.08 0.86", "O 99 (InGaZn) 2.49 5.67 5.39 5.03 5.58 0.28", "In 15 (5 O, was 6 O) 2.51 -382 -346 -342 -367 0.25", "Ga 43 (4 O) 2.67 16.4 -26.2 -26.2 -27.5 0.76", "O 107 (InGa2Zn) 2.83 -3.21 3.05 2.95 3.16 0.59", "O 97 (InGaZn) 2.89 5.43 5.13 4.81 5.30 0.93", "Zn 69 (4 O, was 5 O) 2.96 -26.9 24.9 25.3 25.3 0.29", "O 142 (Ga2Zn) 2.99 3.91 4.38 4.00 4.61 0.69", "O 125 (In3Zn, was In4) 3.20 1.31 -2.30 -2.03 -2.54 0.96", "O 136 (Ga2Zn) 3.23 4.70 -4.69 -4.42 -4.89 0.76", "O 143 (In2Zn) 3.35 5.79 6.34 6.04 6.53 0.24", "In 3 (6 O) 3.51 -200 94 93 98 0.89", "Ga 31 (4 O) 3.52 13.3 21.2 21.3 22.0 0.24", "Zn 71 (4 O) 3.70 26.5 27.4 28.0 27.8 0.66", "O 77 (In3, was In3Zn) 3.77 -1.74 5.46 4.95 5.81 0.32", "In 17 (4 O, was 5 O) 3.85 175 226 222 237 0.31", "O 88 (In2GaZn) 3.87 2.85 -1.73 -1.55 -1.88 0.70", "Ga 46 (5 O) 3.88 18.0 17.3 17.3 17.9 0.29"]}, "run_times": ["r²SCAN ground state, with core levels and field gradients, in VASP, 2 runs (167 to 168 atoms): 439 to 847 s each on 16 vCPUs (AMD EPYC, Intel Xeon).", "LAK ground state, with core levels and field gradients, in VASP (167 atoms): 542 s on 16 vCPUs (Intel Xeon).", "HSE06 ground state, with core levels and field gradients, in VASP (167 atoms): 3,074 s on 16 vCPUs (AMD EPYC)."]}